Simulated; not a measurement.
{"formula": "CoSb2", "space_group": "Pnnm", "property": "electric field gradients and quadrupole couplings", "method": {"name": "r²SCAN", "program": "dft", "known_error": "In our tests on 74 crystals, 83 quadrupole couplings of various elements lay typically 10% from the measured ones, and within 25% four times in five, though small ones can be far off."}, "notes": ["The gradients are for atoms at rest. Vzz is the tensor's principal value of largest size. A coupling is the size of eQVzz/h, for the isotope's tabulated quadrupole moment Q (Stone, IAEA, INDC(NDS)-0833, 2021).", "Spin–orbit coupling is left out, which can move the gradients at and beside Sb. In our tests it moved some heavy elements' by next to nothing, and Bi's in Bi₂Se₃ by over half.", "The remaining notes are on the crystal's structure and ground state.", "A real form can lie above another if it is made at high pressure or temperature. DFT can also misrank two forms, as r²SCAN puts rutile above anatase, and hcp Co above bcc.", "r²SCAN puts the magnetic metals Cr, Fe and Co too low in energy beside many of their compounds, so one that has been made can seem unstable, most of all where that element is among its competing phases."], "caution": "Some of these results are doubtful; see the notes after them.", "structure": {"cell": {"a": 5.576, "b": 6.386, "c": 3.39}, "sites": [["Co", "2a", 0, 0, 0], ["Sb", "4g", 0.2005, 0.3581, 0]], "relaxed_in": "r²SCAN", "starting_structure": "a calculated one from the Materials Project"}, "values": {"sites": {"Co": {"Vzz_1e21_V_per_m2": -2.63, "asymmetry": 0.79, "isotope": "59Co", "quadrupole_coupling_size_MHz": 26.8, "highest_NQR_line_MHz": 5.35}, "Sb": {"Vzz_1e21_V_per_m2": -20.0, "asymmetry": 0.33, "Vzz_axis": "at 14° to its shortest bond (to Co)", "isotope": "121Sb", "quadrupole_coupling_size_MHz": 263, "highest_NQR_line_MHz": 77.2}}}, "ground_state": {"method": "r²SCAN", "program": "dft", "energy_above_hull_meV_per_atom": 46, "magnetic_order": "none"}, "notes_on_the_results": {"notes": ["By Löwdin's projections, Sb's p orbital along the axis of Vzz holds 1.24 electrons, and the two across it 1.05 each on average. These counts move charge from anions to cations, so they compare only between sites with like neighbours, and to about 0.03 electron. So small an imbalance says little about the gradient.", "At Co, a coarser mesh of k-points may change the gradient by up to a quarter, or by 0.04 × 10²¹ V/m² where it is small.", "The remaining notes are on the crystal's structure and ground state.", "Another structure of this formula, one from the Materials Project in space group P2_1/c, lies 10 meV per atom below the crystal."]}, "run_times": {"this_property": ["r²SCAN single point with electric field gradients (6 atoms, 3,060 k-points): 13 s on 16 vCPUs (AMD EPYC).", "r²SCAN single point with electric field gradients (6 atoms, 1,456 k-points): 29 s on 4 vCPUs (AMD EPYC).", "r²SCAN single point (6 atoms, 756 k-points): 25 s on 4 vCPUs (AMD EPYC).", "Together these used 7.1 vCPU-minutes."]}}